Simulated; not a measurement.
{"material": "amorphous Hf₈₇Zr₁₃ oxynitride with 6% N", "nominal_atomic_percent": {"Hf": 29.57, "N": 3.96, "O": 62.05, "Zr": 4.42}, "how_its_cells_were_made": "The learned potential PET-MAD-S 1.6 cooled 6 melts of about 100 atoms (starting temperature 4200 to 4500 K) at 94 to 280 K/ps, with its pressure corrected to DFT's, to 45% of their starting temperature, and then to 300 K in a few ps. VASP, in r²SCAN+rVV10 without spin, then relaxed each glass's atoms and volume at 0 K. Springs kept the hot anions from pairing. So fast a quench leaves more disorder than a real glass has, and the composition may really crystallise or unmix.", "cell": "Number 4 of 6. One cell's values scatter about the glass's.", "atoms_in_the_cell": {"Hf": 29, "N": 4, "O": 62, "Zr": 5}, "structure": {"method": "A learned potential's quench, last relaxed in r²SCAN+rVV10 by our DFT code.", "cubic_cell_side_angstrom": 10.753, "positions_angstrom": {"Hf": [[10.1, 4.25, 9.75], [1.66, 2.39, 3.52], [5.98, 2.7, 2.12], [4.86, 3.58, 8.14], [10.49, 6.16, 4.89], [2.02, 5.21, 7.97], [8.18, 6.84, 7.81], [1.65, 1.79, 8.88], [10.73, 1.42, 1.07], [10.33, 9.89, 8.97], [3.92, 0.07, 7.54], [8.86, 9.03, 5.55], [6.63, 5.38, 10.33], [0.97, 0.12, 6.05], [7.18, 9.48, 8.93], [2.67, 7.64, 5.99], [2.43, 6.27, 2.89], [0.48, 6.91, 0.43], [5.3, 7.25, 4.53], [8.07, 7.33, 2.57], [2.72, 3.71, 0.82], [9.25, 1.25, 4.06], [6.61, 1.26, 6.31], [9.04, 4.02, 2.11], [7.77, 1.95, 9.62], [7.34, 10.62, 1.35], [0.3, 8.93, 3.0], [4.6, 7.48, 8.58], [5.13, 8.3, 1.18]], "N": [[10.39, 10.32, 4.47], [2.65, 4.14, 3.18], [10.48, 2.63, 2.77], [0.02, 1.01, 7.78]], "O": [[4.99, 0.3, 5.71], [7.21, 7.65, 4.46], [1.45, 7.86, 4.35], [0.67, 3.7, 8.01], [4.84, 5.48, 9.17], [0.6, 5.84, 9.39], [3.52, 4.35, 6.76], [7.48, 0.6, 8.01], [2.42, 0.63, 4.28], [3.03, 0.25, 9.42], [9.67, 4.48, 5.62], [8.31, 2.38, 5.78], [8.93, 3.14, 8.47], [3.07, 3.47, 9.25], [0.9, 10.4, 1.75], [2.49, 1.46, 7.04], [0.88, 3.02, 10.53], [4.42, 7.04, 2.56], [7.18, 5.48, 6.74], [2.48, 9.57, 6.66], [3.43, 6.13, 4.71], [2.09, 1.89, 1.62], [9.94, 5.28, 0.78], [6.01, 0.66, 2.68], [6.57, 7.32, 9.13], [4.12, 8.89, 4.45], [4.64, 3.63, 0.96], [3.87, 9.88, 1.76], [6.5, 3.52, 9.33], [2.14, 5.62, 0.86], [0.74, 0.42, 10.18], [7.23, 4.21, 1.18], [9.08, 0.46, 2.15], [5.86, 3.22, 6.1], [7.79, 0.03, 5.07], [3.83, 8.19, 10.4], [6.65, 1.6, 0.51], [6.84, 8.96, 2.37], [0.87, 8.63, 10.01], [1.28, 5.97, 6.24], [5.83, 5.12, 4.2], [9.57, 7.89, 3.98], [4.71, 7.35, 6.5], [9.75, 8.01, 1.52], [10.39, 9.45, 6.97], [9.5, 7.13, 6.37], [8.96, 8.41, 9.12], [0.31, 2.0, 5.2], [7.72, 2.86, 3.34], [5.18, 9.43, 8.26], [2.67, 7.11, 8.02], [8.53, 5.47, 3.48], [6.28, 9.58, 10.72], [9.19, 2.69, 0.26], [7.5, 8.67, 7.04], [4.59, 2.4, 3.7], [5.17, 1.61, 7.99], [0.45, 5.87, 3.05], [8.64, 0.02, 10.15], [8.43, 5.52, 9.41], [6.7, 6.79, 1.07], [1.72, 7.98, 1.69]], "Zr": [[2.31, 9.78, 0.31], [4.2, 4.12, 4.78], [10.06, 2.75, 6.83], [4.28, 0.02, 3.74], [7.56, 4.36, 5.19]]}}, "density": {"method": "The volume that VASP's r²SCAN+rVV10 gave after the learned potential's quench.", "known_error": "It was 4% from the measured density (root mean square) in 45 oxide glasses and dense films.", "g_per_cm3": 8.92}, "thermal_conductivity": {"method": "Calculated by the harmonic theory of Allen and Feldman, in r²SCAN+rVV10 without spin, by our plane-wave PAW DFT code. That relaxed the cell's atoms again at its volume, to 0.003 eV/Å, and found its force constants by perturbation theory, at 500 eV and Γ. They were interpolated to 4×4×4 wavevectors, with the long-ranged forces of the Born charges. A mode's diffusivity sums its couplings to the others by the heat flux, and we gave that sum's delta function a Gaussian's standard deviation of 1.1 meV, which is four spacings of the lower half of the modes. The modes have Bose–Einstein statistics, and the structure is frozen at every temperature. Anharmonicity, the long free paths of sound waves, any electrons' heat and a film's interfaces are left out.", "known_error": "It usually reads low, and it failed its check on films. For about 55 bulk oxide glasses at room temperature, it gave a median 0.8 of the measured value, and 0.65 to 1.1 for eight in ten. About a quarter of those were measured as diffusivities, which we multiplied by our own heat capacities. For 19 oxide and nitride films the median was 0.8 too, but that range was 0.5 to 1.6, and it predicted the changes between one laboratory's films no better than assuming none. In–Zn and In–Ga–Zn oxides read 0.45 to 0.75, and no oxide of Hf or Zr could be checked. Other temperatures are nearly unchecked, and the cold values can be much lower still, as Si₃N₄'s was at 100 K.", "at_300_k_w_per_m_k": 0.852, "along_x_y_and_z_at_300_k_w_per_m_k": [0.845, 0.849, 0.862], "by_temperature_w_per_m_k": {"100 K": 0.411, "150 K": 0.573, "200 K": 0.697, "250 K": 0.787, "300 K": 0.852, "400 K": 0.933, "500 K": 0.978, "600 K": 1.01}}, "dielectric_response": {"method": "Perturbation theory in r²SCAN+rVV10 by our DFT code, on a shifted 2×2×2 mesh, with the ions' part from the harmonic modes at Γ. One soft mode can dominate that part in a cell.", "known_error": "These weren't themselves checked against measurements. In 356 oxide cells both constants were a median 2% above those of a method in VASP, whose static constant erred by about 25% against measured oxides. That one was 1.6 to 1.8 times too high for five of nine films with much La or Zr, and only 0.4 to 0.6 of the four highest measured constants, those of Nb₂O₅, SrTa₂O₆, LaLuO₃ and a bismuth borate.", "electronic_dielectric_constant": 4.61, "static_dielectric_constant": 22.0, "mean_born_charges_e": {"Hf": 5.0, "N": -3.07, "O": -2.57, "Zr": 5.24}}, "notes_on_the_results": {"remarks": ["1 of the 6 melts showed Bragg peaks at first, and ended amorphous only when cooled again, faster."]}, "run_times": ["r²SCAN+rVV10 relaxation, perturbation theory with a field and Allen–Feldman sums in our DFT code (100 atoms): 676 s on 16 vCPUs (AMD EPYC)."]}